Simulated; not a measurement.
{"formula": "K2PaI2Br4", "space_group": "C2/m", "property": "orbital make-up of the electronic states", "method": {"name": "r²SCAN+rVV10, with Löwdin's projections of the states", "program": "our DFT code", "known_error": "In our tests on 61 crystals, our DFT code and VASP agreed within 0.05 eV on a centre and 1 point on a share nine times in ten, but another choice of orbitals often changes a share by 10 to 60% of itself, and typically moves a centre by 0.1 eV, or by 0.3 for an early metal's d and 0.7 for a metal's p."}, "notes": ["Our DFT code projects the states on free atoms' orbitals, made orthogonal by Löwdin's method, and our own script averages over energy, so counts and shares are approximate.", "A shell's centre is the mean energy of the middle 80% of its filled states, over all its element's atoms, and its marks are the means around their 10% and 90% points. Its count includes its share of the bonds, so a formally empty shell has one too.", "Energies are from the valence-band top, and states are counted down to −12 eV, or −17 for K 3p, Pa 6d, I 5p and Br 4p. A shell may have gaps between its marks, so its centre is a mean and needn't be a level. Weight in a distant band can pull a mark far out, and the centre too.", "In reality the 5f states of Pa are much changed by spin–orbit coupling and by correlation, which are left out, so their figures are only a rough guide.", "The shares of the highest filled and the lowest empty state are means over any states that are degenerate with them. Those within 0.3 eV can differ, since a flatter band nearby can outweigh that state.", "The rest of the states lies in shells that aren't named, such as most elements' outer s, or in no orbital, as between the atoms. Most metals' empty p shells aren't projected on, so their neighbours' counts and shares take in part of that weight.", "The d shell of Pa is wide enough to take in part of the neighbours' states, so its weight in the filled states can be too high.", "These states are calculated without spin–orbit coupling, which would split Br 4p and I 5p.", "The remaining notes are on the crystal's structure and ground state.", "Few compounds of Pa have been made, so a missing competing phase is likelier than usual.", "A partly filled 5f shell has several states in r²SCAN, and a calculation can end in one that is up to 0.1 eV per atom above the lowest, with another gap and another ranking of the magnetic orders.", "r²SCAN puts the filled 5f levels of protactinium too high and the empty ones too low, so the real gap may be much wider than r²SCAN's, as it was by 1.5 to 2 eV in our tests of three dioxides.", "With spin–orbit coupling a gap in r²SCAN+rVV10 is usually too narrow, so it needn't be nearer the real one than the gap without.", "r²SCAN+rVV10 can choose the wrong magnetic order, or give one to a crystal that really has none."], "caution": "The crystal's structure or ground state is in some doubt; see the notes after the results.", "structure": {"cell": {"a": 13.881, "b": 7.673, "c": 7.833, "beta": 124.64}, "sites": [["K", "4i", 0.245, 0, 0.7919], ["Pa", "2a", 0, 0, 0], ["I", "4i", 0.2572, 0, 0.3574], ["Br", "8j", 0.0503, 0.253, 0.8047]], "relaxed_in": "r²SCAN+rVV10", "starting_structure": "a calculated one from the Alexandria database"}, "values": {"filled_shells": {"K 3p": {"electrons_per_atom": 6.0, "centre_eV": -14.37, "lower_mark_eV": -14.4, "upper_mark_eV": -14.3}, "Pa 6d": {"electrons_per_atom": 2.3, "centre_eV": null, "lower_mark_eV": null, "upper_mark_eV": -3.1}, "Pa 5f": {"electrons_per_atom": 1.8, "centre_eV": -1.19, "lower_mark_eV": -3.3, "upper_mark_eV": 0.0}, "I 5p": {"electrons_per_atom": 5.3, "centre_eV": -2.64, "lower_mark_eV": -3.9, "upper_mark_eV": -2.1}, "Br 4p": {"electrons_per_atom": 5.4, "centre_eV": -3.47, "lower_mark_eV": -4.4, "upper_mark_eV": -2.5}}, "shares_within_0.3_eV_of_the_valence_band_top_percent": {"Pa 5f": 100}, "shares_within_0.3_eV_of_the_conduction_band_bottom_percent": {"Pa 5f": 86, "Br 4p": 7, "I 5p": 4, "the rest": 3}, "shares_of_the_highest_filled_state_percent": {"Pa 5f": 100}, "shares_of_the_lowest_empty_state_percent": {"Pa 5f": 88, "I 5p": 6, "Br 4p": 3, "the rest": 3}, "other_spins_edge_below_the_valence_band_top_eV": 1.96, "other_spins_edge_above_the_conduction_band_bottom_eV": 0.51, "top_and_bottom_have_opposite_spins": false}, "ground_state": {"method": "r²SCAN+rVV10", "program": "our DFT code", "energy_above_hull_meV_per_atom": 18, "magnetic_order": "ferromagnetic", "kind_of_order_is_decided_in_this_method": false}, "notes_on_the_results": {"notes": ["Part of Pa 6d lies far down, among the s bands, which pull its lower mark down to −15.0 eV, and can pull its centre too, which comes out at −5.25 eV, so neither is given as a value.", "The highest energy at which K 3p holds most of the states is −14.29 eV, and the next band begins 1.30 eV above that.", "The remaining notes are on the crystal's structure and ground state.", "The ground state's moments on protactinium are the spins alone, without the orbital moments that spin–orbit coupling brings. The real moments on protactinium, and their order, may be quite different, or they may vanish.", "The magnetic order is undecided, since the lowest states are too close to rank with confidence. The spins lie 7.7 Å or more apart and hardly couple, so they would be paramagnetic at all but the lowest temperatures.", "The gap depends on the order: in r²SCAN+rVV10 and on the same k-points, another state, with opposed spins and no net moment, has a gap that is 0.06 eV wider."]}, "run_times": {"this_property": ["Our DFT code, r²SCAN+rVV10 single point with density of states (9 atoms, 100 k-points, 900-point k-mesh for the density of states, spin-polarised): 2.0 min on 16 vCPUs (Intel Xeon)."]}}